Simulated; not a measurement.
{"step": "CH3CCHC(CH)O* + O* → CH3CCHC(C)O* + OH*", "face": "Mo(321)", "about": "Part of a network of reactions for the thermal atomic layer deposition of Mo on itself. The slab was cut from the crystal at rev-vdW-DF2's lattice (a = 3.149 Å), and is 8.2 Å thick, with its lowest 45% of atoms held. It has narrow (110) terraces, between close-packed steps. In rev-vdW-DF2's tests of this slab with Cl, CO and an adatom, a finer k-mesh than the energies' moved an energy of adsorption by up to 0.02 eV (0.9%), a wider cell (where the site was the same) by 0.010 eV (0.5%), and more held layers by 0.007 eV (0.4%), where the percentages are of those energies' mean size.", "method": "Plane-wave PAW DFT in our DFT code. rev-vdW-DF2 made the structures and vibrations, from starts that learned potentials proposed, and r²SCAN+rVV10, optB88-vdW and RPBE are single points on those structures. optB88-vdW is close kin to rev-vdW-DF2, so their agreement shows little, and RPBE has no dispersion, so it binds large fragments too weakly. A star marks what is adsorbed. Each fragment is alone in its cell on a clean face, where a film that grows is crowded and rough. Energies are electronic, with no zero-point energy unless they say so. The slab is Mo66, with its lowest 30 atoms held, in a cell of 1.11 nm² by 25 Å, with a dipole correction. Its k-mesh is 2×2 shifted for structures and 3×3 for energies, which are extrapolated from a Gaussian smearing of 0.2 eV. Each energy had a search for lower electronic states. rev-vdW-DF2's also tested for a magnet, and the other methods have spin only where it found one. Wavenumbers are with the slab held still, so by the reduced mass the stretch of a bond to one of its atoms is too low, by up to about half where that atom is much the lighter. Reactants and products are each at their lowest found, and apart, from runs that aren't among those timed here. Atoms count as bonded within 1.22 times the sum of their covalent radii plus 0.1 Å, and hollows of different stacking aren't told apart.", "search": "The learned potential PET-MAD began 18 scans and 40 guesses with the bonds half made, and refined the lowest, which it also tried at 24 other places. Another learned potential climbed from 32 copies of the lowest tops. DFT tried 3 of the lowest paths, and a lower one may exist. Moves between sites and conformers are taken to be faster than the step. One calculator jumped between all these structures, which is the likely cause of any warning on its trajectory's energy.", "known_errors": ["Against 15 barriers of small molecules on Ru, Rh, Ir and NiAl, derived from measurements (three are those of functionals that match molecular beams, one of them RPBE), the mean absolute error was 0.41 eV (46% of the mean size) in rev-vdW-DF2, 0.50 (55%) in r²SCAN+rVV10, 0.35 (39%) in optB88-vdW and 0.16 (18%) in RPBE. On average rev-vdW-DF2 put the 7 from the gas 0.56 eV (77%) too low, the 5 splittings on the surface 0.29 eV (31%) too low and the 3 recombinations 0.28 eV (22%) too high. In rev-vdW-DF2, 29 differences between them of over 0.2 eV (0.87 on average) were 58% off, and 86% had the right sign. So rev-vdW-DF2 missed our pass mark (0.2 eV and 25%, with differences under 50% off and 85% right in sign). RPBE met it. Trends between faces are barely tested. No measured case had a halogen, a precursor or a large ligand, or was on Mo or a silicide.", "A random 162 steps were searched again on PET-MAD alone, about three times as hard and from another seed. In rev-vdW-DF2 its top was over 0.1 eV lower (about 14% of a typical barrier) in 24, and that much higher in 11. Only 10 of the lower ones were converged saddles that lead to the products, and those were at most 0.5 eV lower.", "As a test of the program alone, VASP made r²SCAN+rVV10 single points on the same structures for 1099 steps of smaller fragments without spin. Its barriers differed from our DFT code's by a mean 0.004 eV (0.6% of their mean size), and by at most 0.03."], "outcome": "The top is a saddle that was converged on DFT's forces, with a negative curvature along its mode. DFT relaxations from its two sides gave the structures before and after it. Those could stop at 0.05 eV/Å, so either may be a shelf and no true minimum.", "top_above_the_reactants_eV": {"rev-vdW-DF2": 1.15, "r²SCAN+rVV10": 1.21, "optB88-vdW": 1.19, "RPBE": 1.18, "range": "0.06 eV, 5% of their mean size (0.06 eV without RPBE)"}, "reaction_energy_eV": {"rev-vdW-DF2": 0.16, "r²SCAN+rVV10": 0.13, "optB88-vdW": 0.1, "RPBE": -0.15, "range": "0.31 eV, 230% of their mean size (0.06 eV without RPBE)", "signs": "differ, but only by RPBE's"}, "rates": {"about": "By transition-state theory, at kT/h over the highest in free energy of the top and the two sides, with no tunnelling, diffusion or count of equivalent paths. Where two fragments meet, a constant is per site, and is to be multiplied by both coverages. The adsorbate's atoms vibrate harmonically on a rigid slab, with imaginary modes and those under 50 cm⁻¹ raised to that, which understates the entropy of what is loosely bound.", "°C": [200, 300, 400], "forward": {"rev-vdW-DF2_zero_point_change_to_the_top_eV": -0.1, "rev-vdW-DF2_prefactor_over_the_top_at_300_°C_per_s": "6.5e+12", "log10_rate_constant_per_s": {"rev-vdW-DF2": [1.6, 3.6, 5.0], "r²SCAN+rVV10": [1.0, 3.1, 4.6], "optB88-vdW": [1.2, 3.3, 4.7], "RPBE": [1.3, 3.3, 4.8], "range": [0.6, 0.5, 0.4], "range_without_RPBE": [0.6, 0.5, 0.4]}}, "backward": {"rev-vdW-DF2_zero_point_change_to_the_top_eV": -0.15, "rev-vdW-DF2_prefactor_over_the_top_at_300_°C_per_s": "1.5e+12", "log10_rate_constant_per_s": {"rev-vdW-DF2": [3.3, 4.8, 5.9], "r²SCAN+rVV10": [2.3, 4.0, 5.2], "optB88-vdW": [2.2, 4.0, 5.2], "RPBE": [-0.4, 1.8, 3.4], "range": [3.7, 3.0, 2.5], "range_without_RPBE": [1.1, 0.8, 0.7]}}}, "in_rev-vdW-DF2": {"apart": {"CH3CCHC(CH)O*": "C to 3 Mo (×2); H to 1 Mo (×2); C to 2 Mo; O to 2 Mo; C to 1 Mo (×2)", "O*": "O to 3 Mo", "CH3CCHC(C)O*": "C to 4 Mo; C to 1 Mo (×3); O to 2 Mo; C to 3 Mo; H to 1 Mo", "OH*": "O to 2 Mo"}, "along_the_path": {"before": {"eV_against_the_top_on_the_structures_mesh": -1.14, "parting_C1–H2_Å": 1.15, "forming_H2–O12_Å": 3.25, "bonded": "C to 3 Mo (×2); H to 1 Mo (×2); C to 2 Mo; O to 2 Mo; C to 1 Mo (×2); O to 3 Mo"}, "top": {"eV_against_the_top_on_the_structures_mesh": 0.0, "parting_C1–H2_Å": 1.53, "forming_H2–O12_Å": 1.27, "bonded": "C to 3 Mo (×2); H to 1 Mo (×2); C to 2 Mo; O to 2 Mo; C to 1 Mo (×2); O to 3 Mo"}, "after": {"eV_against_the_top_on_the_structures_mesh": -0.87, "parting_C1–H2_Å": 3.93, "forming_H2–O12_Å": 0.97, "bonded": "C to 3 Mo (×2); C to 2 Mo; O to 2 Mo (×2); C to 1 Mo (×2); H to 1 Mo"}}, "at_the_top": {"bonds_to_the_slab_Å": {"C1–Mo(s)": [2.08, 2.18, 2.29], "H2–Mo(s)": [1.98], "C3–Mo(s)": [2.31, 2.52], "O4–Mo(s)": [2.16, 2.18], "C5–Mo(s)": [2.36], "C7–Mo(s)": [2.26, 2.29, 2.4], "C8–Mo(s)": [2.51], "H11–Mo(s)": [2.08], "O12–Mo(s)": [2.1, 2.15, 2.23]}, "own_bonds_Å": {"C1–C3": 1.44, "C3–O4": 1.39, "C3–C5": 1.47, "C5–C7": 1.48, "C7–C8": 1.53, "C8–H11": 1.14}, "bader_charge_e": -3.03, "bader_charges_e": {"C1": -0.84, "C3": 0.36, "O4": -1.07, "C5": -0.18, "C7": -0.56, "C8": -0.05, "O12": -1.11}, "work_function_eV": {"clean": 4.45, "with_it": 4.29}, "d_band_centre_of_the_bonded_atoms_when_clean_eV": -0.19, "largest_move_of_a_slab_atom_Å": 0.17, "wavenumbers_cm-1": "1486i 131 208 251 282 290 310 321 324 348 367 410 438 457 462 526 594 606 751 830 897 909 941 1021 1075 1094 1235 1268 1304 1362 1397 1494 2495 2904 2958 2967", "structure_Å": "C1 0.00 0.00 0.45; H2 0.51 1.28 1.10; C3 -1.23 -0.44 1.05; O4 -1.53 -1.73 1.49; C5 -2.31 0.52 1.28; H6 -2.79 0.47 2.28; C7 -2.16 1.86 0.67; C8 -2.57 2.92 1.70; H9 -1.80 3.02 2.48; H10 -3.55 2.68 2.15; H11 -2.73 3.99 1.33; O12 0.99 2.46 1.14; Mo(s) -1.12 -0.60 -1.46; Mo(s) 1.76 -0.17 -0.65; Mo(s) -0.27 1.89 -0.61; Mo(s) -3.13 -1.32 0.06; Mo(s) -1.13 -3.26 0.02; Mo(s) -3.17 1.28 -1.43; Mo(s) -2.21 3.69 -0.66; Mo(s) 2.73 2.21 0.00; Mo(s) 0.76 4.29 0.04"}}, "run_times": ["a search for a fragment's poses with the learned potential PET-MAD (77 atoms): 211 s on 16 vCPUs (AMD EPYC).", "a search for a step's saddles with the learned potential PET-MAD (78 atoms): 1,042 s on 16 vCPUs (AMD EPYC).", "rev-vdW-DF2 search for a saddle and its ends in our DFT code, with the learned potential PET-MAD choosing the steps, 2 runs (78 atoms): 435 to 624 s each on 16 vCPUs (AMD EPYC).", "rev-vdW-DF2 relaxation of a slab in our DFT code (66 atoms): 29 s on 16 vCPUs (AMD EPYC).", "rev-vdW-DF2 single point on a slab in our DFT code, with a search for lower electronic states, 3 runs (66 to 78 atoms): 16 to 300 s each on 16 vCPUs (AMD EPYC).", "r²SCAN+rVV10 single point on a slab in our DFT code, with a search for lower electronic states, 2 runs (66 to 78 atoms): 117 to 142 s each on 16 vCPUs (AMD EPYC).", "optB88-vdW single point on a slab in our DFT code, with a search for lower electronic states, 2 runs (66 to 78 atoms): 36 to 50 s each on 16 vCPUs (AMD EPYC).", "RPBE single point on a slab in our DFT code, with a search for lower electronic states, 2 runs (66 to 78 atoms): 34 to 40 s each on 16 vCPUs (AMD EPYC).", "searches for saddles and their ends with a learned potential, and not DFT (78 atoms): 22 s on one shared H100.", "rev-vdW-DF2 force constants of an adsorbate by finite differences in our DFT code, 2 runs (78 atoms): 544 to 561 s each on 16 vCPUs (AMD EPYC)."]}